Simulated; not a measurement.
{"formula": "Na2SO4", "space_group": "Cmcm", "property": "refractive index and optical absorption", "method": {"name": "r²SCAN by independent particles, moved to HSE06's gap, without excitons, local fields, phonons or spin–orbit coupling", "program": "dft", "known_error": "In our tests on 54 crystals with direct gaps over 1.2 eV, it missed the refractive index measured below the gap by 3% on average, while Abbe numbers were about a quarter too high, and absorption near the edge was often only half the measured."}, "notes": ["The onsets share the error of HSE06's gap. In our tests on 19 crystals other than halides to which it gave over 6 eV, HSE06 missed the measured gap, mostly an edge of absorption, by 0.65 eV on average, and was usually too narrow.", "The remaining notes are on the crystal's structure and ground state.", "The gap in r²SCAN is typically 20 to 30% too narrow, by our tests."], "values": {"refractive_index_at_long_wavelengths": 1.52, "electronic_permittivity": 2.31, "refractive_index_at_589_nm": 1.53, "birefringence_at_long_wavelengths": 0.005, "birefringence_at_589_nm": 0.005, "abbe_number": 85, "onset_of_direct_absorption_at_1_per_μm_eV": 8.56, "onset_above_band_gap_eV": 1.46, "onset_of_direct_absorption_at_10_per_μm_eV": 9.31, "direct_absorption_at_589_nm_per_μm": 0, "efficiency_of_an_ideal_solar_cell_0.5_μm_thick_by_direct_absorption_percent": 0.0}, "measured": ["Measured on Na2SO4 (Fddd): refractive index 1.464 (at 589 nm, single value).", "Measured on Na2SO4 (Fddd): refractive index 1.464 (298 K).", "Measured on Na2SO4 (thenardite, Fddd): size of the birefringence 0.015 (single crystal, at 589 nm).", "Measured on Na2SO4 (thenardite, Fddd): size of the birefringence 0.013."], "structure": {"cell": {"a": 5.599, "b": 8.876, "c": 6.934}, "sites": [["Na", "4a", 0, 0, 0], ["Na", "4c", 0, 0.3112, 0.25], ["S", "4c", 0, 0.65, 0.25], ["O", "8f", 0, 0.2541, 0.5767], ["O", "8g", 0.216, 0.5517, 0.25]], "relaxed_in": "r²SCAN", "starting_structure": "a measured one from the Crystallography Open Database"}, "ground_state": {"method": "r²SCAN", "program": "dft", "energy_above_hull_meV_per_atom": 0, "magnetic_order": "none"}, "notes_on_the_results": {"notes": ["Every transition is moved up by 1.14 eV, which makes the least direct gap 7.33 eV, as in HSE06. The band gap in HSE06 is 7.10 eV, and without phonons nothing is absorbed between the two.", "The transition across r²SCAN's least direct gap, at Γ, is forbidden or nearly so: its Kane energy 2|p|²/m is under 0.01 eV. The first transition at that point whose mean Kane energy is 1 eV or more lies 1.63 eV higher.", "Direct absorption that is under 1 per μm, but can still matter in a thick piece, begins at the least direct gap of 7.33 eV.", "Some polarisation reaches 1 per μm at 8.25 eV, and at 8.78 eV all of them do, a spread of 0.53 eV. By axis, it is first reached at 8.25 eV along a, 8.73 eV along b and 8.78 eV along c.", "Up to 14 eV, the mean ε₂, smoothed, has a peak of 4.4 at 11.4 eV."]}, "run_times": {"this_property": ["HSE06 single point with band energies (14 atoms, 45 k-points, bands at 6 k-points): 15 s on 16 vCPUs (AMD EPYC).", "r²SCAN single point with independent-particle optics, 2 runs (14 atoms, 96 k-points): 10 s (1 k-point for the optics, 28 empty bands) and 86 s (42 empty bands) on 4 vCPUs (AMD EPYC).", "Together these used 10 vCPU-minutes."]}}